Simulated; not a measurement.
{"title": "The residual resistivity of NiSi2 (fluorite) with P on sites of Si, 2.9 for each 100 of all its sites, which is 4% of its Si sites", "composition, at.%": {"Ni": 33.3, "Si": 63.8, "P": 2.9}, "the perfect crystal": "NiSi2 (fluorite), Fm-3m (225)", "series": ["The residual resistivity of NiSi2 (fluorite) with P on sites of Si", "The residual resistivity of NiSi2 (fluorite) with defects, about 3 for each 100 of all the crystal's sites", "The residual resistivity of silicides with P on sites of Si, about 3 for each 100 of all the crystal's sites"], "method": "The Kubo–Greenwood formula, summed by our own script on the levels and velocities of plane-wave PAW DFT in VASP 6.6.1, in r²SCAN, PBEsol and LDA, all on structures that PBEsol relaxed at 400 eV on 2×2×2 k-points. Each method has one self-consistent run on each cell, on 8 other inequivalent k-points, at 400 eV, with a Gaussian smearing of 0.1 eV and the PBE PAW datasets Si, P and Ni. These cells have no spin, since PBEsol, begun with parallel moments, had kept none over 0.15 μB by the end of its relaxation, though its iterations can lose weak ones. A periodic cell conducts perfectly by itself, so each one's conductivity, as a mean over directions, was summed with an added scattering rate η of 0.1 to 0.5 eV (a Lorentzian's half width), and fitted to 1/(ρ + aη) + cη. The result is the cells' mean ρ, and the extrapolation is our own. The atoms are at rest, so it leaves out phonons, as well as grain boundaries, surfaces, spin–orbit coupling and localisation beyond the cell.", "structures found by": "Three supercells of different shapes each had 69 Ni and 138 Si sites. In each, 6 random Si atoms were replaced by P. Each cell was shaken and relaxed on the learned potential PET-MAD, and PBEsol then relaxed its atoms and its cell. The disorder is frozen in, and wasn't annealed. We didn't calculate whether the crystal would hold so much, or would hold it in this form, so a real film may instead have other defects, clusters or a second phase.", "our tests": "We compared about 680 of our results with about 3 defects for each 100 sites, in PBEsol, with the dilute limit by another method and program, which they needn't match exactly. In hosts with ample carriers, about 530 defects with no spin gave a median of 0.99 times that limit, with four fifths between 0.78 and 1.22 times, and all between 0.3 and 2.5. Another 70 weak scatterers, whose limit is under 5 µΩ·cm, gave 0.8 to 2.3 times, and 34 that were run with spin 0.2 to 1.9. In semimetals and other hosts with few carriers, 46 gave 0.1 to 3.3 times. That leaves out the cases that we call unresolved and ten whose guests lay in another place, and no larger amount was compared. The functionals share these errors, so their spread is no bound on them.", "lab check": "This method narrowly passed its lab check on crystals. r²SCAN (or PBEsol, for three with moments) was off by a factor of 1.32 on average, where our limit for passing is 1.35, against the measured residual resistivities of 21 crystals with 2 to 26% of vacancies or solutes. It gave 0.6 to 1.3 times the measured value, but 3.5 times for one nitride whose perfect crystal is unstable. It put in the right order all ten pairs that differ only in amount, and whose measured values differ by over 20%. None had interstitials or exchanged atoms, and none was of NiAl, TiN, Ru, Mo, Rh or Ir.", "doubts": ["Some of these results are doubtful; see the notes after them."], "results": {"r²SCAN": {"the residual resistivity, in µΩ·cm": 19.3, "the same from each cell alone, µΩ·cm": [16.0, 17.2, 24.9], "the same from η of 0.2 to 0.6 eV, µΩ·cm": 23.6, "the same for the perfect crystal, which should give zero, µΩ·cm": 1.5, "states at the Fermi level, per eV and atom": 0.27, "the perfect crystal's states there": 0.26}, "PBEsol": {"the residual resistivity, in µΩ·cm": 16.0, "the same from each cell alone, µΩ·cm": [13.6, 15.9, 18.5], "the same from η of 0.2 to 0.6 eV, µΩ·cm": 19.3, "the same for the perfect crystal, which should give zero, µΩ·cm": 0.9, "states at the Fermi level, per eV and atom": 0.31, "the perfect crystal's states there": 0.31}, "LDA": {"the residual resistivity, in µΩ·cm": 14.9, "the same from each cell alone, µΩ·cm": [12.7, 14.9, 17.1], "the same from η of 0.2 to 0.6 eV, µΩ·cm": 17.7, "the same for the perfect crystal, which should give zero, µΩ·cm": 0.8, "states at the Fermi level, per eV and atom": 0.32, "the perfect crystal's states there": 0.31}}, "the methods' range, as % of their mean": 26, "the resistivity over the number of defects for each 100 of all the sites, µΩ·cm": {"r²SCAN": 6.7, "PBEsol": 5.5, "LDA": 5.1}, "each element's rough share of the states at the Fermi level within the atoms' spheres, in r²SCAN, %": {"Ni": 66, "Si": 32, "P": 2}, "the relaxed cells, in PBEsol": {"density, g/cm³": 4.87, "the perfect crystal's density, g/cm³": 4.87, "swelling over the perfect crystal with as many sites, % by volume (unsure by 0.5 points or more)": 0.1, "the largest principal strain of any cell against the perfect crystal, at equal volumes, % (unsure by up to 2 points)": 0.6, "rms move of the atoms from their sites, Å": 0.02, "shortest and typical distance from an atom of the first element to the nearest of the second, Å": {"P–P": [2.82, 3.62], "P–Ni": [2.31, 2.32], "P–Si": [2.65, 2.7], "Ni–Ni": [3.77, 3.79], "Ni–Si": [2.31, 2.33], "Si–Si": [2.64, 2.68]}}, "the first cell": {"vectors, Å": [[5.377, -8.076, 8.067], [-10.818, -8.139, -2.709], [8.066, -8.096, -10.776]], "atoms, Å": [["Si", 4.01, -12.15, -6.74], ["Si", 4.01, -12.13, -9.43], ["Si", 6.72, -9.45, -6.73], ["Si", 6.72, -9.45, -9.44], ["Si", -1.42, -14.88, -9.44], ["Si", 1.29, -17.55, -6.77], ["Si", 4.0, -14.85, -4.05], ["Si", 4.0, -14.85, -6.73], ["Si", 6.71, -12.15, -4.04], ["Si", 6.71, -12.15, -6.75], ["Si", -1.39, -17.58, -6.75], ["Si", -1.41, -17.58, -9.46], ["Si", 1.31, -14.86, -6.72], ["Si", 3.99, -17.55, -4.07], ["Si", 6.71, -14.84, -1.36], ["Si", 6.7, -14.85, -4.06], ["Si", 9.4, -12.14, -4.09], ["Si", 1.29, -17.56, -4.06], ["Si", 6.68, -17.53, -1.37], ["Si", 4.04, -6.75, -6.73], ["Si", 9.4, -14.87, -1.37], ["Si", 1.29, -20.26, -1.37], ["Si", 1.31, -20.26, -4.08], ["Si", 3.99, -17.54, -1.36], ["Si", -1.4, -12.17, -9.45], ["Si", 1.32, -9.44, -6.73], ["Si", -1.4, -14.87, -6.76], ["Si", 1.31, -12.15, -4.07], ["Si", 1.31, -12.16, -6.76], ["Si", 4.03, -9.45, -4.05], ["Si", 4.02, -9.45, -6.74], ["Si", -4.08, -14.88, -6.74], ["Si", -4.1, -14.89, -9.45], ["Si", -1.39, -12.17, -6.75], ["Si", 1.3, -14.86, -4.07], ["Si", 4.04, -12.14, -1.35], ["Si", 4.01, -12.15, -4.06], ["Si", 6.73, -9.43, -1.35], ["Si", 6.72, -9.45, -4.05], ["Si", -1.39, -14.86, -4.06], ["Si", 1.29, -17.56, -1.38], ["Si", 4.0, -14.83, 1.33], ["Si", 3.98, -14.84, -1.37], ["Si", 6.72, -12.13, 1.33], ["Si", 6.68, -12.14, -1.37], ["Si", -1.41, -17.57, -1.37], ["Si", -1.4, -17.54, -4.07], ["Si", 1.3, -14.88, -1.36], ["Si", 6.7, -14.83, 1.32], ["Si", -6.78, -12.19, -6.75], ["Si", 9.41, -12.13, 1.36], ["Si", -4.08, -9.48, -6.74], ["Si", -4.09, -12.18, -6.76], ["Si", -1.37, -9.46, -4.05], ["Si", -1.39, -9.46, -6.76], ["Si", 1.33, -6.75, -4.05], ["Si", -1.39, -12.16, -4.07], ["Si", 1.33, -9.42, -1.35], ["Si", 1.32, -9.45, -4.07], ["Si", 4.04, -6.74, -1.36], ["Si", 4.03, -6.75, -4.05], ["Si", -4.08, -12.17, -4.05], ["Si", -1.4, -14.86, -1.37], ["Si", 4.02, -9.44, 1.34], ["Si", 4.02, -9.44, -1.36], ["Si", -4.1, -14.88, -1.37], ["Si", -4.1, -14.87, -4.07], ["Si", -1.41, -12.17, -1.36], ["Si", 1.29, -14.88, 1.32], ["Si", 4.02, -12.14, 4.03], ["Si", 4.04, -12.13, 1.32], ["Si", 6.71, -9.43, 4.03], ["Si", 6.72, -9.43, 1.33], ["Si", -1.4, -14.86, 1.33], ["Si", 1.33, -4.06, -4.05], ["Si", -6.77, -9.49, -4.06], ["Si", -1.41, -17.57, 1.32], ["Si", -4.06, -6.77, -4.04], ["Si", -4.08, -9.48, -4.07], ["Si", -1.36, -6.76, -1.35], ["Si", -1.37, -6.77, -4.06], ["Si", 1.34, -4.05, -1.35], ["Si", -4.08, -12.18, -1.38], ["Si", -1.35, -9.47, 1.34], ["Si", -1.37, -9.47, -1.37], ["Si", 1.34, -6.74, 1.35], ["Si", 1.33, -6.75, -1.37], ["Si", -6.78, -12.18, -1.37], ["Si", -6.79, -12.18, -4.07], ["Si", -4.06, -9.47, -1.35], ["Si", -1.41, -12.17, 1.29], ["Si", 1.32, -9.45, 4.04], ["Si", 1.33, -9.42, 1.32], ["Si", 4.02, -6.74, 4.04], ["Si", 4.03, -6.73, 1.33], ["Si", -4.08, -12.18, 1.34], ["Si", -1.4, -14.89, 4.01], ["Si", -4.06, -4.08, -1.33], ["Si", 1.34, -12.15, 4.05], ["Si", 4.02, -9.43, 6.73], ["Si", 4.01, -9.44, 4.03], ["Si", -4.09, -14.86, 4.02], ["Si", -4.11, -14.87, 1.32], ["Si", -9.48, -9.49, -4.06], ["Si", -6.76, -6.78, -1.38], ["Si", -6.77, -9.48, -1.37], ["Si", -4.06, -6.79, -1.38], ["Si", -1.35, -4.05, 1.34], ["Si", -1.36, -4.06, -1.36], ["Si", -9.47, -9.48, -1.36], ["Si", -4.07, -9.5, 1.32], ["Si", 6.7, -14.85, -6.74], ["Si", -1.34, -6.76, 1.33], ["Si", 9.41, -12.14, -6.74], ["Si", 1.34, -4.04, 1.33], ["Si", 1.31, -17.59, -9.45], ["Si", 3.95, -20.26, -6.77], ["Si", 6.69, -17.55, -4.05], ["Si", -1.38, -9.43, 4.02], ["Si", 9.4, -14.84, -4.04], ["Si", 1.33, -6.74, 4.02], ["Si", 1.29, -20.26, -6.75], ["Si", -6.78, -12.18, 1.32], ["Si", 4.0, -17.55, -6.76], ["Si", 6.68, -20.26, -4.02], ["Si", 4.02, -9.45, -9.43], ["Si", 9.38, -17.55, -4.07], ["Si", 12.1, -14.82, -1.35], ["Si", 12.09, -14.83, -4.06], ["Si", 3.99, -20.24, -4.07], ["Si", -1.4, -14.87, -12.15], ["Si", 1.32, -12.14, -9.42], ["P", 1.25, -14.88, -9.45], ["P", 9.41, -12.13, -1.35], ["P", 1.32, -12.15, 1.39], ["P", 1.31, -12.15, -1.43], ["P", -1.38, -12.15, 4.03], ["P", 4.07, -14.87, -9.43], ["Ni", -0.06, -16.23, -10.8], ["Ni", 2.67, -13.53, -10.77], ["Ni", 5.36, -10.8, -10.79], ["Ni", -0.05, -18.92, -8.11], ["Ni", 2.65, -16.22, -8.1], ["Ni", 5.37, -13.5, -8.09], ["Ni", 8.06, -10.8, -8.09], ["Ni", 2.64, -18.89, -5.42], ["Ni", 5.35, -16.19, -5.39], ["Ni", 8.05, -13.5, -5.41], ["Ni", 5.33, -18.89, -2.71], ["Ni", 8.04, -16.2, -2.71], ["Ni", 10.76, -13.48, -2.71], ["Ni", -2.74, -13.53, -10.79], ["Ni", -2.75, -16.23, -8.1], ["Ni", -0.05, -13.51, -8.09], ["Ni", 2.66, -10.78, -8.08], ["Ni", 5.38, -8.11, -8.08], ["Ni", -0.05, -16.21, -5.41], ["Ni", 2.66, -13.49, -5.39], ["Ni", 5.37, -10.8, -5.39], ["Ni", -0.05, -18.91, -2.71], ["Ni", 2.65, -16.21, -2.72], ["Ni", 5.35, -13.5, -2.71], ["Ni", 8.06, -10.79, -2.71], ["Ni", 5.34, -16.18, -0.02], ["Ni", 8.05, -13.49, -0.01], ["Ni", -5.43, -13.54, -8.09], ["Ni", -2.74, -10.82, -8.09], ["Ni", -2.74, -13.52, -5.4], ["Ni", -0.04, -10.81, -5.41], ["Ni", 2.68, -8.09, -5.39], ["Ni", -2.75, -16.21, -2.72], ["Ni", -0.05, -13.52, -2.73], ["Ni", 2.68, -10.79, -2.72], ["Ni", 5.38, -8.1, -2.7], ["Ni", -0.06, -16.23, -0.02], ["Ni", 2.66, -13.49, -0.02], ["Ni", 5.38, -10.77, -0.01], ["Ni", 5.37, -13.49, 2.67], ["Ni", 8.05, -10.78, 2.69], ["Ni", -5.43, -10.84, -5.41], ["Ni", -2.72, -8.12, -5.4], ["Ni", -5.44, -13.52, -2.72], ["Ni", -2.73, -10.81, -2.71], ["Ni", -0.02, -8.1, -2.71], ["Ni", 2.68, -5.4, -2.7], ["Ni", -2.76, -13.53, -0.03], ["Ni", -0.03, -10.81, -0.03], ["Ni", 2.68, -8.07, -0.01], ["Ni", -2.75, -16.22, 2.67], ["Ni", -0.05, -13.52, 2.69], ["Ni", 2.68, -10.78, 2.69], ["Ni", 5.36, -8.09, 2.68], ["Ni", 5.36, -10.78, 5.38], ["Ni", -8.13, -10.83, -2.71], ["Ni", -5.42, -8.15, -2.72], ["Ni", -2.7, -5.42, -2.69], ["Ni", -5.42, -10.85, -0.03], ["Ni", -2.69, -8.13, -0.02], ["Ni", 0.0, -5.4, -0.01], ["Ni", -5.45, -13.52, 2.67], ["Ni", -2.73, -10.81, 2.68], ["Ni", -0.01, -8.1, 2.68], ["Ni", 2.68, -5.39, 2.69], ["Ni", -2.74, -13.5, 5.36], ["Ni", -0.03, -10.81, 5.38], ["Ni", 2.67, -8.09, 5.38], ["Ni", 2.62, -24.31, -5.42]]}, "notes_on_the_results": {"doubts": ["In r²SCAN and PBEsol a higher range of η moves the value by over 20%."]}, "run_times": ["relaxations with the learned potential PET-MAD, and not DFT, 4 runs (207 atoms): 25 to 50 s each on 4 vCPUs (AMD EPYC, Intel Xeon).", "PBEsol test for moments, in VASP, 4 runs (207 atoms): 1,347 to 1,925 s each on 32 vCPUs (AMD EPYC, Intel Xeon).", "PBEsol relaxation, in VASP, 4 runs (207 atoms): 783 to 2,306 s each on 32 vCPUs (AMD EPYC).", "r²SCAN single point with optical matrix elements, in VASP, 6 runs (207 atoms): 1,593 to 3,221 s each on 32 vCPUs (AMD EPYC, Intel Xeon).", "PBEsol single point with optical matrix elements, in VASP, 6 runs (207 atoms): 1,109 to 1,651 s each on 32 vCPUs (AMD EPYC, Intel Xeon).", "LDA single point with optical matrix elements, in VASP, 6 runs (207 atoms): 1,118 to 2,445 s each on 32 vCPUs (AMD EPYC)."]}